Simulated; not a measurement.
{"formula": "K3SmAs2S8", "space_group": "C2/c", "property": "relaxed structure and ground state", "method": {"name": "BLYP", "program": "our DFT code", "in_general": "The crystal is relaxed with density functional theory in our DFT code, a plane-wave PAW code, using BLYP, a GGA functional, with spin. DFT starts from a learned potential's guess (PET-MAD or PET-OMat) where that lies near the starting structure, and from the starting structure too where the guess goes far. A few collinear magnetic orders are tried wherever a moment survives, and the relaxation keeps the starting symmetry unless such an order lowers it. All this is at 0 K, for perfectly ordered crystals, without zero-point energy, spin–orbit coupling, a Hubbard U or long-range dispersion forces.", "caveats": ["Sm's empty 4f level may really lie below the conduction band, and narrow the gap.", "Holding 4f in the core can leave false steps in formation energy against La and Lu, which keep it in the valence. We haven't measured them in BLYP. A frozen 4f shell overstates the lanthanides' contraction. In our r²SCAN tests against measured cells, insulators' volumes were typically 2% too large with Pr or Nd and 1 to 2% too small with Dy to Tm, against 0.5% too large with Y, La or Lu.", "Our PAW files hold the 4f electrons of Sm in the core, as those of a trivalent ion, so its 4f moments and levels are left out unless a method treats that shell by name."]}, "notes": ["Sm is calculated as trivalent, with its 4f electrons held in the core, so their moment and levels are left out. Its PAW file is pslibrary's, regenerated by Quantum ESPRESSO 7.5's atomic code with an added f projector that was set by agreement with VASP.", "Holding 4f in the core can leave false steps in formation energy against La and Lu, which keep it in the valence. We haven't measured them in BLYP. A frozen 4f shell overstates the lanthanides' contraction. In our r²SCAN tests against measured cells, insulators' volumes were typically 2% too large with Pr or Nd and 1 to 2% too small with Dy to Tm, against 0.5% too large with Y, La or Lu. Sm's empty 4f level may really lie below the conduction band, and narrow the gap."], "structure": {"cell": {"a": 10.793, "b": 20.218, "c": 9.347, "beta": 118.25}, "sites": [["K", "4a", 0, 0, 0], ["K", "4e", 0, 0.2517, 0.25], ["K", "4e", 0, 0.5015, 0.25], ["Sm", "4e", 0, 0.7429, 0.25], ["As", "8f", 0.2179, 0.3729, 0.1017], ["S", "8f", 0.0129, 0.3534, 0.5285], ["S", "8f", 0.183, 0.1804, 0.6615], ["S", "8f", 0.2007, 0.1738, 0.0528], ["S", "8f", 0.2473, 0.0202, 0.8709]], "relaxed_in": "BLYP", "starting_structure": "a measured one from the Crystallography Open Database", "before_relaxation": {"space_group": "C2/c", "cell": {"a": 10.374, "b": 18.823, "c": 8.848, "beta": 117.01}, "sites": [["K", "4a", 0, 0, 0], ["K", "4e", 0, 0.2362, 0.25], ["K", "4e", 0, 0.495, 0.25], ["Sm", "4e", 0, 0.743, 0.25], ["As", "8f", 0.218, 0.3769, 0.104], ["S", "8f", 0.0129, 0.3562, 0.5177], ["S", "8f", 0.1835, 0.1768, 0.6524], ["S", "8f", 0.2008, 0.1718, 0.0593], ["S", "8f", 0.2461, 0.0115, 0.8716]]}}, "values": {"volume_Å3_per_atom": 32.09, "density_g_per_cm3": 2.49, "formation_energy_eV_per_atom": -0.948, "band_gap_eV": 1.56, "least_direct_gap_eV": 1.68, "magnetic_order_without_4f_moments": "none"}, "measured": ["Measured at 220 K: a = 10.374 Å, b = 18.823 Å, c = 8.848 Å and β = 117.01° (Wu et al., Inorganic Chemistry, 2006; COD 4332844). The relaxed volume is 16.7% larger. In the measured cell, the relaxed fractional coordinates put every atom within 0.30 Å of its measured place."], "notes_on_the_results": {"notes": ["Relaxed K₃SmAs₂S₈: space group C2/c, 28 atoms in the primitive cell, 32.09 Å³ per atom, 2.49 g/cm³", "Neighbours: K1 has 4 S (2 at 3.25 and 2 at 3.43 Å) [KS₄ square; 4 more S at 4.03 to 4.08 Å]. K2 has 8 S at 3.27 to 3.79 Å. K3 has 8 S at 3.31 to 3.93 Å [distorted KS₈ cube; 2 more S at 4.51 Å]. Sm has 8 S at 2.89 to 3.19 Å. As has 4 S (1 at 2.19, 1 at 2.22 and 2 at 2.23 Å) [AsS₄ tetrahedron, angles 105 to 113°]. S1 has 1 As at 2.23 Å, 1 Sm at 2.89 Å and 3 K (1 at 3.27, 1 at 3.63 and 1 at 3.93 Å). S2 has 1 As at 2.23 Å, 1 Sm at 2.92 Å and 2 K at 3.41 and 3.69 Å. S3 has 1 As at 2.22 Å, 2 Sm at 3.12 and 3.19 Å and 1 K at 3.79 Å. S4 has 1 As at 2.19 Å and 4 K at 3.25 to 3.44 Å. The shortest K–As distance is 3.93 Å.", "DFT ends in this structure both from the starting structure and from a learned potential's guess.", "Formation energy: −0.948 eV per atom, from bcc K (space group Im-3m), rhombohedral Sm (space group R-3m), grey As (space group R-3m) and orthorhombic S₈ (space group Fddd).", "Magnetism: no moments survive from a start with parallel spins. Sm's 4f moment is left out, since its 4f electrons are held in the core.", "Band gap (BLYP): 1.56 eV, indirect, from the zone-boundary point k = (0, 1, 0) to Γ. The least direct gap is 1.68 eV, at Γ. Here k is in the reciprocal axes of the conventional cell."]}, "run_times": {"this_calculation": ["The learned potential PET-OMat, first guess at the structure, which DFT may not use (28 atoms): 13 s on 4 vCPUs (AMD EPYC).", "Our DFT code, BLYP single point, 2 runs (28 atoms, 16 k-points, spin-polarised): 74 to 75 s each on 4 vCPUs (AMD EPYC).", "Our DFT code, BLYP single point (28 atoms, 48 k-points): 15 s on 16 vCPUs (Intel Xeon).", "Our DFT code, BLYP relaxation, 3 runs (28 atoms): from 34 s (16 k-points, 8 steps) to 72 s (12 k-points, 7 steps) on 16 vCPUs, summing to 2.5 min.", "Our DFT code, BLYP relaxation (28 atoms, 6 k-points, 2 steps): 20 s on 4 vCPUs (AMD EPYC).", "Our DFT code, BLYP single point with band energies, 2 runs (28 atoms, 16 k-points): 14 s (bands at 48 k-points) and 20 s (bands at 20 k-points) on 16 vCPUs.", "Together these used 65 vCPU-minutes."]}}